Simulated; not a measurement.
{"formula": "Zr6TaIn5", "space_group": "Cmmm", "property": "orbital make-up of the electronic states", "method": {"name": "r²SCAN, with Löwdin's projections of the states", "program": "our DFT code", "known_error": "In our tests on 61 crystals, our DFT code and VASP agreed within 0.05 eV on a centre and 1 point on a share nine times in ten, but another choice of orbitals often changes a share by 10 to 60% of itself, and typically moves a centre by 0.1 eV, or by 0.3 for an early metal's d and 0.7 for a metal's p."}, "notes": ["Our DFT code projects the states on free atoms' orbitals, made orthogonal by Löwdin's method, and our own script averages over energy, so counts and shares are approximate.", "A shell's centre is the mean energy of the middle 80% of its filled states, over all its element's atoms, and its marks are the means around their 10% and 90% points. Its count includes its share of the bonds, so a formally empty shell has one too.", "Energies are from the Fermi level, and states are counted down to −17 eV. A shell may have gaps between its marks, so its centre is a mean and needn't be a level. Weight in a distant band can pull a mark far out, and the centre too.", "Densities of states are of both spins, and are converged to about 5%, except beside narrow peaks and in dips. Those at the Fermi level are averaged over about 0.1 eV, so beside a steep edge they take in its tail.", "The rest of the states lies in shells that aren't named, such as most elements' outer s, or in no orbital, as between the atoms. Most metals' empty p shells aren't projected on, so their neighbours' counts and shares take in part of that weight.", "These states are calculated without spin–orbit coupling, which would split In 5p and Ta 5d."], "values": {"filled_shells": {"Zr 4d": {"electrons_per_atom": 3.1, "centre_eV": -1.56, "lower_mark_eV": -4.5, "upper_mark_eV": -0.3}, "Ta 5d": {"electrons_per_atom": 4.0, "centre_eV": -1.31, "lower_mark_eV": -3.3, "upper_mark_eV": -0.3}, "In 5s": {"electrons_per_atom": 1.1, "centre_eV": -6.13, "lower_mark_eV": -7.9, "upper_mark_eV": -3.3}, "In 5p": {"electrons_per_atom": 2.3, "centre_eV": -2.56, "lower_mark_eV": -5.9, "upper_mark_eV": -0.7}}, "states_at_the_fermi_level_per_eV_per_atom": 0.62, "mean_states_per_eV_per_atom_in_ranges_from_the_fermi_level": {"−1.5 to 0 eV": 0.91, "−0.3 to 0 eV": 0.76, "0 to 0.3 eV": 0.71, "0 to 1.5 eV": 0.6}, "shares_at_the_fermi_level_percent": {"Zr 4d": 69, "In 5p": 14, "Ta 5d": 9, "In 5s": 1, "the rest": 6}, "states_at_the_fermi_level_per_eV_per_atom_of_its_element": {"Zr 4d": 0.86, "Ta 5d": 0.7, "In 5s": 0.021, "In 5p": 0.21}}, "structure": {"cell": {"a": 4.506, "b": 13.812, "c": 8.384}, "sites": [["Zr", "4k", 0, 0, 0.2415], ["Zr", "8n", 0, 0.3349, 0.241], ["Ta", "2b", 0.5, 0, 0], ["In", "2c", 0.5, 0, 0.5], ["In", "4i", 0, 0.1602, 0], ["In", "4j", 0, 0.1689, 0.5]], "relaxed_in": "r²SCAN", "starting_structure": "a calculated one from the Alexandria database"}, "ground_state": {"method": "r²SCAN", "program": "our DFT code", "energy_above_hull_meV_per_atom": 51, "magnetic_order": "none"}, "notes_on_the_results": {"notes": ["Within 1.5 eV of the Fermi level the density of states, per eV and atom and averaged over about 0.1 eV, is highest (1.09) at −0.90 eV. It stays above half of that from −2.78 to +0.47 eV, which reaches beyond those 1.5 eV. Within 1.5 eV of the Fermi level it is lowest (0.44) at +0.70 eV."]}, "run_times": {"this_property": ["Our DFT code, r²SCAN single point with density of states (12 atoms, 320 k-points, 1,800-point k-mesh for the density of states): 62 s on 16 vCPUs (AMD EPYC)."]}}